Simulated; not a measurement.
{"formula": "Na3Cd2SbO6", "space_group": "C2/m", "property": "band gap", "method": {"name": "HSE06, without phonons or spin–orbit coupling, but for the values that name the coupling", "program": "dft", "known_error": "In our tests on 31 oxides and halides of Zn, Cd, Ga, In, Ge, Sn or Sb, HSE06's gap was nearly always narrower than the measured one, by 0.55 eV on average."}, "notes": ["HSE06's band edges were sought on its k-mesh, at points where the ground state's bands lie at or near their edges, and where its own levels pointed to a narrower gap. So a place that symmetry doesn't fix is usually taken from those bands, and is only rough.", "The change that spin–orbit coupling makes to the gap is from HSE06 made self-consistent with it.", "Coordinates of k are in the reciprocal axes of the conventional cell."], "values": {"band_gap_eV": 3.15, "gap_type": "indirect", "valence_top_at": "near k = (0.3, 0, 0.39)", "conduction_bottom_at": "Γ", "least_direct_gap_eV": 3.28, "least_direct_gap_at": "Γ", "band_gap_with_spin_orbit_eV": 3.15, "least_direct_gap_with_spin_orbit_eV": 3.28}, "structure": {"cell": {"a": 5.693, "b": 9.811, "c": 5.739, "beta": 109.93}, "sites": [["Na", "2a", 0, 0, 0], ["Na", "4g", 0, 0.3312, 0], ["Cd", "4h", 0, 0.1667, 0.5], ["Sb", "2d", 0, 0.5, 0.5], ["O", "4i", 0.2793, 0, 0.7095], ["O", "8j", 0.2183, 0.3532, 0.7171]], "relaxed_in": "r²SCAN", "starting_structure": "a calculated one, made by putting other elements into a structure from the Materials Project or the Crystallography Open Database and relaxing it with the learned potential PET-OMat"}, "ground_state": {"method": "r²SCAN", "program": "dft", "energy_above_hull_meV_per_atom": 0, "band_gap_eV": 2.18, "band_gap_with_spin_orbit_eV": 2.18, "magnetic_order": "none"}, "run_times": {"this_property": ["HSE06 single point with band energies, 2 runs (12 atoms): 11 s (3×3×3 k-mesh, bands at 1 k-point) and 14 s (63 k-points, bands at 9 k-points) on 16 vCPUs.", "HSE06+SOC single point with band energies (12 atoms, 3×3×3 k-mesh, bands at 1 k-point): 46 s on 16 vCPUs (AMD EPYC).", "Together these used 19 vCPU-minutes."]}}